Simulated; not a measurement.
{"formula": "CsYMgS3", "space_group": "Cmcm", "property": "spin–orbit splittings at the band edges", "method": {"name": "r²SCAN with spin–orbit coupling", "program": "dft", "known_error": "In our tests on 11 semiconductors with no atom heavier than tellurium, r²SCAN's split-off energies were typically 5% under the measured ones (in Carrier and Wei, arXiv:cond-mat/0403409), while its gaps are usually too narrow, and its spin splittings have had only one test against measurement (Sakano et al., arXiv:1205.3005)."}, "notes": ["The bands, and so the gap, were made self-consistent with spin–orbit coupling, with no atom moved.", "The crystal has an inversion, which with time reversal keeps every level twofold, so no band's spins are split.", "Coordinates of k are in the reciprocal axes of the conventional cell.", "The remaining notes are on the crystal's structure and ground state.", "The gap in r²SCAN+rVV10 is typically 20 to 30% too narrow, by our tests."], "caution": "Some of these results are doubtful; see the notes after them.", "structure": {"cell": {"a": 4.087, "b": 15.264, "c": 10.752}, "sites": [["Cs", "4c", 0, 0.2635, 0.25], ["Y", "4a", 0, 0, 0], ["Mg", "4c", 0, 0.542, 0.25], ["S", "4c", 0, 0.9521, 0.25], ["S", "8f", 0, 0.3844, 0.5535]], "relaxed_in": "r²SCAN+rVV10", "starting_structure": "a calculated one from the Open Quantum Materials Database"}, "values": {"r²SCAN_gap_without_the_coupling_eV": 3.28, "r²SCAN_gap_with_the_coupling_eV": 3.26, "valence_top_at": "Γ", "conduction_bottom_at": "near k = (0.5, 0.17, 0)", "valence_spin_splitting_meV": 0, "valence_spin_splitting_coefficient_α_eV_Å": 0, "conduction_spin_splitting_meV": 0, "conduction_spin_splitting_coefficient_α_eV_Å": 0}, "ground_state": {"method": "r²SCAN+rVV10", "program": "dft", "energy_above_hull_meV_per_atom": 40, "magnetic_order": "none"}, "notes_on_the_results": {"notes": ["Without the coupling, the valence edge at Γ has three levels within 62 meV. With it, the second pair of levels there lies 18 meV lower than the first, and the third 108 meV lower. The closest fit to one threefold level has a split-off energy of 84 meV. That doesn't count as a value, since without the coupling another level lies only 66 meV beyond them, and may be among those pairs.", "Without the coupling, the conduction edge isn't a threefold level that lies clear of the other bands, so it gets no split-off energy."]}, "run_times": {"this_property": ["r²SCAN single point, 2 runs (12 atoms): 15 s (48 k-points) and 21 s (120 k-points) on 4 vCPUs (Intel Xeon).", "r²SCAN single point with band energies (12 atoms, 48 k-points, bands at 52 k-points): 6 s on 16 vCPUs (Intel Xeon).", "r²SCAN single point with band energies (12 atoms, 48 k-points, bands at 19 k-points): 15 s on 4 vCPUs (Intel Xeon).", "r²SCAN+SOC single point with band energies (12 atoms, 48 k-points, with a search for the band edges over many further k-points): 11 s on 16 vCPUs (Intel Xeon).", "Together these used 7.9 vCPU-minutes."]}}